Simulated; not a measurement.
{"formula": "CoTiO3", "space_group": "R-3", "property": "the electronic and static permittivities, Born charges and optical vibrations at Γ", "method": {"name": "the dielectric response, starting from the crystal as relaxed in B3LYP", "program": "our DFT code", "run_in": "B3LYP", "as_run": ["Our DFT code calculated the response to a field and the vibrations at Γ by perturbation theory in B3LYP, for the relaxed crystal, in its magnetic order. The force constants come from a coarser k-mesh than usual, on which soft polar vibrations come out too soft."], "by_quantity": ["birefringence: B3LYP, of the electrons alone, at long wavelengths; in size", "refractive index: B3LYP, of the electrons alone, at long wavelengths"], "in_general": "Perturbation theory gives the electronic permittivity and, except in most magnets, the Born charges. Where it can't take the ground state's functional, another stands in. Harmonic vibrations give the ions' part. Against measurements, r²SCAN's electronic permittivity was typically 5% off (HSE06's 2%), at worst 31% high or 66% low, and the top frequency 3%. Across 120 crystals, r²SCAN's static permittivity was typically 4% off below 20, and 21% above. Our DFT code gives the electrons' response and force constants. A repeat uses VASP. Our own scripts take slopes where runs give only forces or Berry phases, impose symmetry and sum rules, find the modes, and apply Gonze and Lee's formulas."}, "notes": ["Our DFT code calculated the response to a field and the vibrations at Γ by perturbation theory in B3LYP, for the relaxed crystal, in its magnetic order. The force constants come from a coarser k-mesh than usual, on which soft polar vibrations come out too soft."], "structure": {"cell": {"a": 5.096, "c": 14.06}, "sites": [["Co", "6c", 0, 0, 0.1434], ["Ti", "6c", 0, 0, 0.3552], ["O", "18f", 0.0158, 0.3709, 0.9214]], "relaxed_in": "B3LYP", "starting_structure": "a measured one from the Crystallography Open Database"}, "values": {"electronic_permittivity": 5.29, "static_permittivity": 22.3, "refractive_index": 2.299, "birefringence": 0.187, "lowest_optical_vibration_at_Γ_in_cm⁻¹": 154, "highest_vibration_at_Γ_without_the_longitudinal_shift_in_cm⁻¹": 698, "highest_vibration_at_Γ_with_the_longitudinal_shift_in_cm⁻¹": 756}, "notes_on_the_results": {"notes": ["Electronic permittivity ε∞, with the ions held: 5.57 in the plane of a and b and 4.72 along c, with a mean of 5.29. Well below the gap and above the vibrations, the mean gives a refractive index of 2.299, and the birefringence is 0.187, with the lower index for a field along c.", "Born charges in e, as means over directions: Co +2.49 (principal values +2.35, +2.35 and +2.77), Ti +5.12 (principal values +3.67, +5.85 and +5.85), O −2.54 (principal values −3.76, −2.46 and −1.40).", "Static permittivity, with the ions free and the cell held: 24.4 in the plane of a and b and 18.1 along c, with a mean of 22.3. Of the 17.0 that the ions add to the mean, 7.21 comes from the vibration at 282 cm⁻¹ (kinetic energy 72% O, 15% Co and 13% Ti), 3.39 from that at 216 cm⁻¹ (54% Co and 43% O) and 2.24 from that at 409 cm⁻¹ (92% O). The polar vibrations' mean frequency, weighted by what each adds and taken over inverse squares, is 283 cm⁻¹.", "Optical vibrations at Γ, without the longitudinal shift, run from 154 to 698 cm⁻¹, and number 27. The lowest one's kinetic energy is 90% Co, and the highest one's 99% O. With the field that a long polar wave brings, the highest frequency in any direction is 756 cm⁻¹, and that vibration's kinetic energy is 68% O and 29% Ti."]}, "run_times": {"this_calculation": ["Our DFT code, B3LYP DFPT Γ-point phonons with their ground state (20 atoms, 25 k-points, spin-polarised): 51 min on 32 vCPUs (Intel Xeon).", "Our DFT code, B3LYP single point (20 atoms, 49 k-points, spin-polarised): 6.8 min on 16 vCPUs (Intel Xeon).", "Our DFT code, B3LYP DFPT permittivity and Born charges with their ground state (20 atoms, 49 k-points, spin-polarised): 20 min on 32 vCPUs (Intel Xeon).", "Together these used 40 vCPU-hours."]}}